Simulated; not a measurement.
{"formula": "KMnO4", "space_group": "Pnma", "property": "Seebeck coefficient against doping and temperature", "of": {"carriers": "electrons"}, "method": {"name": "Boltzmann equation at a constant relaxation time, on HSE06's bands with spin–orbit coupling, as our own script fitted them to its levels and r²SCAN's", "program": "The DFT code and BoltzTraP2 26.3.1", "known_error": "In our only tests with gaps over 1 eV in r²SCAN, on three oxides and TiCoSb, whose gaps reach 2.2 eV, it fell short of all 14 measured coefficients, typically by a third. Our checks add no k-points between the lines that a note describes, so a value can occasionally be off by several times what they show, above all where many bands cross near an edge, as in a supercell."}, "notes": ["Each mass is that of one parabolic band with as many electrons and the same conductivity or Seebeck coefficient.", "The values without an axis are for grains of all orientations side by side.", "While one sign of carrier conducts, the coefficient depends on how the relaxation time changes with energy, and not on its length. The second set of values has scattering in proportion to the density of states, which in doped crystals missed measurements by more, nearly always falling short, and sometimes had the wrong sign.", "Doping only moves the Fermi level in the static crystal's bands, which is crude at 10²¹ per cm³. Phonon drag and polarons are left out, and whether the crystal can be so doped or so heated isn't calculated.", "The remaining notes are on the crystal's structure and ground state.", "The gap in r²SCAN is typically 20 to 30% too narrow, by our tests."], "caution": "Some of these results are doubtful; see the notes after them.", "values": {"net_doping_per_cm3": [1e+18, 1e+19, 1e+20, 1e+21], "seebeck_coefficient_microvolt_per_K": {"300 K": [-771, -573, -375, -182], "600 K": [-828, -630, -432, -233], "900 K": [-854, -656, -457, -258]}, "seebeck_coefficient_with_scattering_by_density_of_states_microvolt_per_K": {"300 K": [-736, -538, -340, -146], "600 K": [-806, -608, -409, -213], "900 K": [-841, -643, -444, -246]}, "seebeck_coefficient_by_axis_microvolt_per_K": {"a": {"300 K": [-763, -564, -366, -170], "600 K": [-812, -613, -415, -215], "900 K": [-835, -637, -438, -238]}, "b": {"300 K": [-784, -586, -389, -204], "600 K": [-853, -654, -456, -258], "900 K": [-874, -676, -478, -278]}, "c": {"300 K": [-773, -575, -376, -177], "600 K": [-824, -625, -427, -228], "900 K": [-853, -654, -456, -257]}}, "conductivity_over_relaxation_time_1e18_per_ohm_m_s": {"300 K": [0.0047, 0.047, 0.46, 4.3], "600 K": [0.0032, 0.032, 0.32, 3.0], "900 K": [0.0024, 0.024, 0.24, 2.3]}, "conductivity_over_relaxation_time_by_axis_1e18_per_ohm_m_s": {"a": {"300 K": [0.0064, 0.064, 0.63, 5.8], "600 K": [0.004, 0.04, 0.4, 3.7], "900 K": [0.0027, 0.027, 0.27, 2.5]}, "b": {"300 K": [0.0038, 0.038, 0.38, 3.6], "600 K": [0.0032, 0.032, 0.32, 3.1], "900 K": [0.0026, 0.026, 0.26, 2.5]}, "c": {"300 K": [0.0037, 0.037, 0.37, 3.5], "600 K": [0.0025, 0.025, 0.25, 2.4], "900 K": [0.0018, 0.018, 0.18, 1.7]}}, "fermi_level_above_the_conduction_band_bottom_eV": {"300 K": [-0.18, -0.12, -0.06, 0.01], "600 K": [-0.41, -0.29, -0.17, -0.04], "900 K": [-0.65, -0.47, -0.29, -0.11]}, "conductivity_mass_in_electron_masses": {"300 K": [6.0, 6.1, 6.1, 6.5], "600 K": [8.7, 8.7, 8.8, 9.3], "900 K": [12, 12, 12, 12]}, "seebeck_mass_in_electron_masses": {"300 K": [8.6, 8.6, 8.6, 8.2], "600 K": [6.7, 6.7, 6.7, 6.4], "900 K": [5.4, 5.4, 5.4, 5.2]}, "highest_power_factor_over_relaxation_time_1e10_W_per_m_K2_s": {"300 K": 14, "600 K": 17, "900 K": 15}, "doping_at_that_power_factor_per_cm3": {"300 K": 1e+21, "600 K": 1e+21, "900 K": 1e+21}, "seebeck_coefficient_at_that_power_factor_microvolt_per_K": {"300 K": -182, "600 K": -233, "900 K": -258}, "gap_of_these_bands_eV": 3.32}, "structure": {"cell": {"a": 9.041, "b": 5.645, "c": 7.362}, "sites": [["K", "4c", 0.1817, 0.25, 0.1571], ["Mn", "4c", 0.0625, 0.25, 0.6925], ["O", "4c", 0.1869, 0.25, 0.5394], ["O", "4c", 0.4025, 0.25, 0.8973], ["O", "8d", 0.081, 0.0192, 0.8164]], "relaxed_in": "r²SCAN", "starting_structure": "a measured one from the Crystallography Open Database"}, "ground_state": {"method": "r²SCAN", "program": "dft", "energy_above_hull_meV_per_atom": 25, "magnetic_order": "none"}, "notes_on_the_results": {"notes": ["The electrons are so heavy that they may hop rather than move in bands, which the calculation assumes.", "The bands are r²SCAN's, corrected by a fit to HSE06's own levels at 36 k-points. Near the edges the fit misses a point that is left out of it by about 2 meV, on average.", "The bands have a gap of 3.32 eV, against a gap of 2.26 eV in r²SCAN with spin–orbit coupling.", "Within 0.3 eV of their bottom, the conduction bands have minima at a point near k = (0, 0.31, 0.08) (2 valleys), at a point near k = (0, 0.12, 0) (2 valleys, 0.04 eV higher), at the zone-boundary point k = (0, 0.5, 0) (one valley, 0.05 eV higher), at the zone-boundary point k = (0, 0.5, 0.5) (one valley, 0.06 eV higher) and further off at other points. Here k is in the reciprocal axes of the conventional cell. Valleys with a barrier of under 15 meV between them count as one. Where two bands cross, the interpolation can make the crossing look like a valley.", "The sums count the calculated bands' states within 1.2 eV of the band edges, with BoltzTraP2's limit on the Fermi function's argument (fd._FD_XMAX) set to 60. For the second set, our script finds the mean squared velocity at each energy in bins of 0.005 meV, on up to eight randomly shifted k-meshes.", "BoltzTraP2 interpolated the bands from 297 k-points that symmetry leaves distinct, and misses further points near the edges by about 2 meV. The crystal's lattice planes lie up to 9.0 Å apart, so each k-point near a band edge was put on a line of 16 across the zone, at right angles to those planes. As a check, the sums were repeated with lines of half as many, and with a Fourier series that is smoother from one line to the next, each time with other random shifts. That changes the given tables of Seebeck coefficients and conductivities by 5% or less, with a coefficient's size taken as at least 86 μV/K and at most 500.", "The highest power factor is sought among the dopings of 10¹⁷ to 10²¹ per cm³ that give the coefficient the carriers' own sign, and leave the Fermi level within 0.5 eV of the gap. At 300, 600 and 900 K it is still rising at one of those limits."]}, "run_times": {"this_property": ["r²SCAN+SOC single point with band energies, 4 runs (24 atoms, 24 k-points): from 10 s (bands at 6 k-points) to 72 s (bands at 56 k-points) on 16 vCPUs (Intel Xeon), summing to 2.2 min.", "Gaussian-process model of a hybrid's correction to the bands, 3 runs: 1 to 3 s each on 4 vCPUs (Intel Xeon), summing to 6 s.", "HSE06+SOC single point with band energies, 4 runs (24 atoms, 12 k-points, light settings): from 71 s to 2.4 min (both of those: bands at 6 k-points) on 32 vCPUs (Intel Xeon), summing to 6.9 min.", "r²SCAN+SOC single point with band energies, 3 runs (24 atoms, 24 k-points): from 1.8 min (bands at 80 k-points) to 2.8 min (bands at 79 k-points) on 16 vCPUs (Intel Xeon), summing to 7.0 min.", "BoltzTraP2, band interpolation and Boltzmann transport, 3 runs (24 atoms, 21 bands): from 21 s (165 irreducible k-points) to 24 s (297 irreducible k-points) on 4 vCPUs (AMD EPYC), summing to 68 s.", "BoltzTraP2, band interpolation and search for valleys (24 atoms, 21 bands, 64 irreducible k-points): 4 s on 4 vCPUs (AMD EPYC).", "Together these used 6.2 vCPU-hours."]}}